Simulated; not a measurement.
{"formula": "LaPt2", "space_group": "Fd-3m", "property": "relaxed structure and ground state", "method": {"name": "r²SCANh", "program": "dft", "in_general": "The crystal is relaxed with density functional theory in a plane-wave PAW code, using r²SCANh, a hybrid of r²SCAN with a tenth of exact exchange, with spin. DFT starts from a learned potential's guess (PET-MAD or PET-OMat) where that lies near the starting structure, and from the starting structure too where the guess goes far. A few collinear magnetic orders are tried wherever a moment survives, and the relaxation keeps the starting symmetry unless such an order lowers it. All this is at 0 K, for perfectly ordered crystals, without zero-point energy, spin–orbit coupling, a Hubbard U or long-range dispersion forces. Here r²SCAN relaxes each crystal first and searches its magnetic orders. r²SCANh then relaxes it again on a coarser k-mesh, and its energy is corrected to the usual mesh by the change that r²SCAN shows between the two. That leaves an error of about 2 meV per atom in an insulator, and up to 20 in a metal. Where both functionals give a crystal no moments and a gap of over 0.15 eV, and r²SCAN shows that the coarser mesh displaces its structure, that is corrected in the same way."}, "notes": ["r²SCANh began from r²SCAN's result, and ran on a coarser k-mesh. Its energy is corrected to the usual mesh by the change that r²SCAN shows between the two, which in a metal leaves it uncertain by 5 to 20 meV per atom."], "structure": {"origin_choice": 2, "cell": {"a": 7.808}, "sites": [["La", "8a", 0.125, 0.125, 0.125], ["Pt", "16d", 0.5, 0.5, 0.5]], "relaxed_in": "r²SCANh", "starting_structure": "a measured one from the Crystallography Open Database", "before_relaxation": {"space_group": "Fd-3m", "origin_choice": 2, "cell": {"a": 7.781}, "sites": [["La", "8a", 0.125, 0.125, 0.125], ["Pt", "16d", 0.5, 0.5, 0.5]]}}, "values": {"volume_Å3_per_atom": 19.84, "density_g_per_cm3": 14.76, "formation_energy_eV_per_atom": -1.213, "band_gap_eV": 0.0, "magnetic_order": "none"}, "measured": ["Measured at an unlisted temperature: a = 7.781 Å (Erdmann and Keller, Journal of Solid State Chemistry 7, 40, 1973; COD 1523578). The relaxed volume is 1.0% larger."], "notes_on_the_results": {"notes": ["Relaxed LaPt₂: space group Fd-3m, 6 atoms in the primitive cell, 19.84 Å³ per atom, 14.76 g/cm³", "Neighbours: La has 12 Pt at 3.24 Å and 4 La at 3.38 Å. Pt has 6 Pt at 2.76 Å and 6 La at 3.24 Å [icosahedron].", "Formation energy: −1.213 eV per atom, from double hcp La (space group P6_3/mmc) and fcc Pt (space group Fm-3m, ferromagnetic in the lowest state that our search found in r²SCANh, unlike the real metal).", "Magnetism: no moments. No lower state with moments came from a search in r²SCAN, or from a start with high spins in r²SCANh.", "r²SCAN had relaxed the crystal to 19.95 Å³ per atom.", "Band gap (r²SCANh): none, so it is a metal."]}, "run_times": {"this_calculation": ["r²SCAN single point, 7 runs (6 atoms): from 3 s (7×7×7 k-mesh, light settings) to 5 s (9×9×9 k-mesh) on 4 vCPUs (AMD EPYC), summing to 28 s.", "r²SCAN relaxation (6 atoms, 7×7×7 k-mesh, 4 steps): 9 s on 4 vCPUs (AMD EPYC).", "r²SCANh single point, 3 runs (6 atoms, 5×5×5 k-mesh): from 24 s to 55 s (spin-polarised) on 16 vCPUs (AMD EPYC), summing to 1.9 min.", "r²SCANh relaxation (6 atoms, 5×5×5 k-mesh, 4 steps): 2.2 min on 16 vCPUs (Intel Xeon).", "Together these used 67 vCPU-minutes."]}}